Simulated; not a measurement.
{"formula": "Ni(NH3)6(I3)2", "space_group": "C2/c", "property": "Bader charges", "method": {"name": "r²SCAN+U+rVV10 (U = 2.4 eV on Ni), with Bader's analysis of the density", "program": "our DFT code", "known_error": "In our tests on over 100 crystals, our DFT code's and VASP's mean charges of an element differed by 0.01 e in the median, and by about 0.3 e at most, in perchlorates, where our DFT code's match a calculation with all the electrons."}, "notes": ["Sites are numbered by element in the order of the structure's list, and are given only where an element's atoms differ by 0.05 e or more.", "A Bader charge is not an oxidation state: in a salt it's usually smaller, and in an alloy it also counts how the atoms share the space.", "Our own script averages the atoms' charges, and gives any maximum of the density on a bond between two like atoms of a non-metal or metalloid to those atoms.", "The values leave out spin–orbit coupling.", "The remaining notes are on the crystal's structure and ground state.", "In our tests on oxides of divalent Mn or Ni, the gap in r²SCAN with a U was mostly too narrow, by up to 1.8 eV.", "With spin–orbit coupling a gap in r²SCAN+U+rVV10 is usually too narrow, so it needn't be nearer the real one than the gap without.", "r²SCAN+U+rVV10 can choose the wrong magnetic order, or give one to a crystal that really has none."], "caution": "The crystal's structure or ground state is in some doubt; see the notes after the results.", "values": {"mean_charges_e": {"Ni": 1.24, "N": -1.14, "H": 0.4, "I": -0.26}, "charges_of_unlike_sites_e": {"I1": -0.03, "I2": -0.01, "I3": -0.37, "I4": -0.38}, "mean_basin_volumes_Å3": {"Ni": 9.5, "N": 15.1, "H": 4.3, "I": 48.5}}, "structure": {"cell": {"a": 14.948, "b": 15.045, "c": 8.636, "beta": 101.36}, "sites": [["Ni", "4c", 0.25, 0.25, 0], ["N", "8f", 0.1327, 0.3266, 0.89], ["N", "8f", 0.1927, 0.1315, 0.8873], ["N", "8f", 0.1873, 0.222, 0.1952], ["H", "8f", 0.0749, 0.2893, 0.8781], ["H", "8f", 0.1357, 0.3497, 0.7802], ["H", "8f", 0.129, 0.2571, 0.1952], ["H", "8f", 0.1237, 0.1339, 0.8516], ["H", "8f", 0.1221, 0.3811, 0.954], ["H", "8f", 0.2061, 0.0774, 0.959], ["H", "8f", 0.2288, 0.2356, 0.301], ["H", "8f", 0.1684, 0.1574, 0.2018], ["H", "8f", 0.2173, 0.1162, 0.7886], ["I", "4a", 0, 0, 0], ["I", "4e", 0, 0.4293, 0.25], ["I", "8f", 0.0558, 0.1876, 0.509], ["I", "8f", 0.1794, 0.4237, 0.4635]], "relaxed_in": "r²SCAN+U+rVV10 (U = 2.4 eV on Ni)", "starting_structure": "a calculated one from the Materials Project"}, "ground_state": {"method": "r²SCAN+U+rVV10", "program": "our DFT code", "energy_above_hull_meV_per_atom": 51, "magnetic_order": "antiferromagnetic", "kind_of_order_is_decided_in_this_method": false}, "notes_on_the_results": {"notes": ["The remaining notes are on the crystal's structure and ground state.", "The magnetic order is undecided, since the lowest states are too close to rank with confidence. The spins lie 7.9 Å or more apart and hardly couple, so they would be paramagnetic at all but the lowest temperatures.", "The ground state's band edges weren't searched for again with spin–orbit coupling, so its gap with that may be too wide."]}, "run_times": {"this_property": ["Our DFT code, r²SCAN+U+rVV10 single point with Bader charges (62 atoms, 48 k-points, spin-polarised): 4.0 min on 16 vCPUs (Intel Xeon)."]}}